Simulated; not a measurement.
{"formula": "Pt3Au5", "space_group": "P2/m", "property": "electric field gradients and quadrupole couplings", "method": {"name": "r²SCAN", "program": "dft", "known_error": "These runs use's own PAW data, which differ from the ground state's."}, "notes": ["The gradients are for atoms at rest. Vzz is the tensor's principal value of largest size. A coupling is the size of eQVzz/h, for the isotope's tabulated quadrupole moment Q (Stone, IAEA, INDC(NDS)-0833, 2021). A site's number counts its element's sites in the structure's order.", "Spin–orbit coupling is left out, which can move the gradients at and beside Pt and Au. In our tests it moved some heavy elements' by next to nothing, and Bi's in Bi₂Se₃ by over half."], "caution": "Some of these results are doubtful; see the notes after them.", "values": {"sites": {"Pt1": {"Vzz_1e21_V_per_m2": -7.17, "asymmetry": 0.2}, "Pt2": {"Vzz_1e21_V_per_m2": null}, "Pt3": {"Vzz_1e21_V_per_m2": -6.76, "asymmetry": 0.26}, "Au1": {"Vzz_1e21_V_per_m2": -9.54, "asymmetry": 0.31, "Vzz_axis": "at 15° to its shortest bond (to Pt)", "isotope": "197Au", "quadrupole_coupling_size_MHz": 126, "highest_NQR_line_MHz": 64.1}, "Au2": {"Vzz_1e21_V_per_m2": 4.41, "asymmetry": 0.78, "Vzz_axis": "at 82° to its shortest bond (to Pt)", "isotope": "197Au", "quadrupole_coupling_size_MHz": 58.3, "highest_NQR_line_MHz": 32.0}}}, "structure": {"cell": {"a": 2.815, "b": 9.779, "c": 4.874, "beta": 90}, "sites": [["Pt", "1a", 0, 0, 0], ["Pt", "1b", 0, 0.5, 0], ["Pt", "1g", 0.5, 0, 0.5], ["Au", "1h", 0.5, 0.5, 0.5], ["Au", "4o", 0.249, 0.2483, 0.7511]], "relaxed_in": "r²SCAN", "starting_structure": "a calculated one from the Alexandria database"}, "ground_state": {"method": "r²SCAN", "program": "dft", "energy_above_hull_meV_per_atom": 38, "magnetic_order": "none"}, "notes_on_the_results": {"notes": ["In 10²¹ V/m², Vzz comes out as +1.06 (asymmetry 0.40) at Pt2. That isn't given as a value, since it changes much with the k-points.", "By Löwdin's projections in the DFT code, Au1's d orbitals hold 9.71 electrons, and dxy + dx²−y² − (dxz + dyz)/2 − dz² is +0.04, with z along the axis of Vzz; Au2's d orbitals hold 9.74 electrons, and dxy + dx²−y² − (dxz + dyz)/2 − dz² is −0.03, with z along the axis of Vzz. These counts move charge from anions to cations, so they compare only between sites with like neighbours, and to about 0.03 electron. A positive imbalance makes Vzz more positive, but uneven p orbitals, which aren't counted, often outweigh it.", "The gradient at Pt1 and Pt3 is what is left of large parts that cancel.", "The gradient at Au1 and Au2 is less sure than the known error says. Those of linear gold(I) were 11 to 38% too small, and those of square-planar gold(III) up to 1.9 mm/s off, most of all where the measured one is near zero.", "At Pt1 and Pt3, a coarser mesh of k-points may change the gradient by up to a quarter, or by 0.04 × 10²¹ V/m² where it is small.", "We haven't compared a gradient at Pt1 and Pt3 with measurement, so the known error doesn't cover it."]}, "run_times": {"this_property": ["r²SCAN single point with electric field gradients (8 atoms, 2,940 k-points): 3.1 min on 16 vCPUs (Intel Xeon).", "r²SCAN single point with electric field gradients on a coarser k-mesh as a check (8 atoms, 1,400 k-points): 2.2 min on 4 vCPUs (Intel Xeon).", "r²SCAN single point (8 atoms, 640 k-points): 34 s on 16 vCPUs (Intel Xeon).", "Together these used 68 vCPU-minutes."]}}